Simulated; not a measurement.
{"formula": "ZrS2", "space_group": "Fd-3m", "property": "effective masses", "method": {"name": "r²SCAN without spin–orbit coupling or phonons, as the bare bands' conductivity masses, averaged over each edge's carriers at 300 K", "program": "The DFT code and BoltzTraP2 26.3.1", "known_error": "In our tests against HSE06 with spin–orbit coupling, r²SCAN's mean masses were 8% off for the electrons of 12 semiconductors and 13% off for the holes of nine, which were mostly too light."}, "notes": ["The distance to the next band is the least at one k-point, among the states within 0.1 eV of the edge.", "Spin–orbit coupling splits a degenerate valence top, and in our tests on nine cubic crystals made the holes' density-of-states mass 1.8 times lighter."], "values": {"electron_mass_mₑ": 0.38, "electron_density_of_states_mass_mₑ": 0.57, "effective_density_of_conduction_states_at_300_K_per_cm3": 1.1e+19, "conduction_bottom_at": "Γ", "distance_to_the_next_conduction_band_eV": 0.0, "hole_mass_mₑ": 1.0, "hole_density_of_states_mass_mₑ": 2.3, "effective_density_of_valence_states_at_300_K_per_cm3": 8.9e+19, "valence_top_at": "Γ", "distance_to_the_next_valence_band_eV": 0.0}, "structure": {"origin_choice": 2, "cell": {"a": 10.471}, "sites": [["Zr", "16c", 0, 0, 0], ["S", "32e", 0.2455, 0.2455, 0.2455]], "relaxed_in": "r²SCAN", "starting_structure": "a calculated one from the Alexandria database"}, "ground_state": {"method": "r²SCAN", "program": "dft", "energy_above_hull_meV_per_atom": 8, "magnetic_order": "none"}, "notes_on_the_results": {"notes": ["Two bands meet at the conduction bottom, to within 5 meV.", "Three bands meet at the valence top, to within 5 meV.", "The remaining notes are on the crystal's structure and ground state.", "The crystal lies 8 meV per atom above another structure of this formula, one from the Materials Project in space group P-3m1.", "At its size, the gap in r²SCAN is typically 20 to 40% too narrow, by our tests, and can be under half the real one."]}, "run_times": {"this_property": ["r²SCAN single point with band energies, 2 runs (12 atoms, 5×5×5 k-mesh): 8 s (bands at 16 k-points) and 17 s (bands at 46 k-points) on 4 vCPUs (AMD EPYC).", "r²SCAN single point with band energies, 4 runs (12 atoms, 5×5×5 k-mesh): from 7 s (bands at 64 k-points) to 14 s (bands at 320 k-points) on 16 vCPUs (AMD EPYC), summing to 42 s.", "BoltzTraP2, band interpolation and Boltzmann transport (12 atoms, 5 bands, 205 irreducible k-points): 8 s on 4 vCPUs (AMD EPYC).", "Together these used 13 vCPU-minutes."]}}